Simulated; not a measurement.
{"formula": "Ti5CuSb3", "space_group": "P6_3/mcm", "property": "pair of antisites", "of": {"defect": "Cu and Sb on each other's sites", "charge": 0}, "method": {"name": "r²SCAN supercell, relaxed in a fixed cell", "program": "dft", "known_error": "It wasn't checked against measurement; in our tests larger cells changed it by up to 0.52 eV, and may change it by more where the two atoms aren't neighbours or leave their sites."}, "notes": ["Two nearby atoms of unlike elements, from among Cu, Sb and Ti, were exchanged in a supercell of 54 atoms that repeats every 9.8 Å, and all atoms were relaxed in the fixed cell.", "An element's sites are numbered in the order in which the structure lists them.", "The values leave out spin–orbit coupling."], "values": {"energy_to_exchange_two_nearby_atoms_eV": 1.49}, "structure": {"cell": {"a": 8.145, "c": 5.476}, "sites": [["Ti", "4d", "1/3", "2/3", 0], ["Ti", "6g", 0.2671, 0, 0.25], ["Cu", "2b", 0, 0, 0], ["Sb", "6g", 0.617, 0, 0.25]], "relaxed_in": "r²SCAN", "starting_structure": "a calculated one from the Materials Project"}, "ground_state": {"method": "r²SCAN", "program": "dft", "energy_above_hull_meV_per_atom": 0, "magnetic_order": "none"}, "notes_on_the_results": {"notes": ["The cheapest pair is Cu–Sb (3.41 Å), whose exchange takes 1.49 eV.", "The mean distance to the atoms that were nearest to each site goes from 2.61 to 2.69 Å with Sb on Cu's site (6 Ti and 2 Cu, which end at 2.66 to 2.81 Å) and from 2.86 to 2.81 Å with Cu on Sb's site (9 Ti, which end at 2.67 to 2.98 Å).", "A learned potential (PET-OMat) gave DFT its first guesses, and found no other low minimum by pushing the atoms around this pair, leaving aside any in which it goes back. Also relaxed: Cu–Ti2 (2.57 Å), 0.56 eV higher. That comparison is only on the relaxation's coarser k-points. Further pairs were relaxed only with that potential, which puts Cu–Ti1 (4.70 Å), Sb–Ti2 (2.77 Å), Sb–Ti1 (2.88 Å) and 2 more higher, though it can misrank them."]}, "run_times": {"this_property": ["The learned potential PET-OMat, relaxations of a supercell with an antisite pair (54 atoms, 7 defect positions): 23 s on 16 vCPUs (Intel Xeon).", "r²SCAN relaxation in a fixed cell, 4 runs (54 atoms, 3×3×3 k-mesh): from 54 s (4 steps) to 4.0 min (spin-polarised, 5 steps) on 16 vCPUs (AMD EPYC), summing to 6.7 min.", "r²SCAN single point, 5 runs: from 33 s (18 atoms, 480 k-points) to 3.1 min (54 atoms, 160 k-points) on 16 vCPUs (AMD EPYC), summing to 9.7 min.", "r²SCAN single point (18 atoms, 81 k-points): 14 s on 4 vCPUs (AMD EPYC).", "Together these used 4.5 vCPU-hours.", "Its runs, timed or not, include those on the perfect crystal."]}}